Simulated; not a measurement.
{"formula": "MnFeGe", "space_group": "Pnma", "property": "relaxed structure and formation energy", "method": {"name": "r²SCAN", "program": "dft", "known_error": "On magnetic metals in our tests, it missed measured formation enthalpies by 0.08 eV per atom and volumes by 2% on average. Its competing phases and elements may have used one too. Put on one zero, their energies agreed within 0.13 meV per atom in nine of ten, but about one magnetic run in fifty ended in another state."}, "notes": ["A learned potential took the relaxation's first steps, and DFT finished it. No distortion of lower symmetry was looked for, except any that an order of spins or orbitals brings, so the crystal may be unstable against one.", "The hull is built from a list of measured and predicted phases of these elements, in the same method. Most of those were relaxed by a learned potential and then loosely by DFT, which in a few left the potential's cell as it was.", "In our tests the cohesive energies of 22 transition metals missed by 0.4 eV per atom on average, and a compound carries its elements' errors in proportion.", "The states at the Fermi level are averaged over about 0.1 eV.", "The formation energy is relative to antiferromagnetic δ-Mn (lower in r²SCAN than its usual form), ferromagnetic bcc Fe and diamond Ge.", "r²SCAN puts the magnetic metals Cr, Fe and Co too low in energy beside many of their compounds, so one that has been made can seem unstable, most of all where that element is among its competing phases. In our tests, the formation energies of CoSb, Co₂P, Zr₂Co, HfCo₂, FeGe, FeSi and Cr₃Si lay about 0.1 to 0.2 eV per atom above measured ones, but those of Pt's alloys with Cr or Fe (CrPt₃, FePt, FePt₃ and Fe₃Pt) lay about as far below.", "r²SCAN can give a metal moments that are too large, or that the real one lacks, and can choose the wrong order.", "r²SCAN's large moments on Mn made several metals' volumes over 5% too large in our tests."], "structure": {"cell": {"a": 6.561, "b": 3.181, "c": 7.658}, "sites": [["Mn", "4c", 0.057, 0.25, 0.1693], ["Fe", "4c", 0.1222, 0.25, 0.5738], ["Ge", "4c", 0.2449, 0.25, 0.8721]], "relaxed_in": "r²SCAN", "before_relaxation": {"source": "a guess, made by putting other elements into another crystal's structure, and relaxing or resizing it with learned potentials", "space_group": "Pnma", "cell": {"a": 6.355, "b": 3.407, "c": 7.549}, "sites": [["Mn", "4c", 0.0561, 0.25, 0.1718], ["Fe", "4c", 0.1251, 0.25, 0.5643], ["Ge", "4c", 0.2417, 0.25, 0.8672]]}}, "values": {"formation_energy_eV_per_atom": -0.157, "energy_above_hull_meV_per_atom": 0, "cohesive_energy_eV_per_atom": 4.08, "band_gap_eV": 0.0, "states_at_fermi_level_per_eV_per_atom": 0.31, "unenhanced_sommerfeld_coefficient_mJ_per_K2_per_mol_of_atoms": 0.73, "density_g_per_cm3": 7.62, "volume_Å3_per_atom": 13.32, "magnetic_order": "ferromagnetic", "kind_of_order_is_decided_in_this_method": true, "net_moment_μB_per_formula_unit": 5.4, "dimensions_of_bonding": 3, "is_polar": false, "nearest_neighbours_Å": {"Fe–Ge": 2.38, "Mn–Ge": 2.56}, "neighbours": {"Mn": "5 Ge (2 at 2.56, 2 at 2.58 and 1 at 2.59 Å), 4 Fe (2 at 2.74 and 2 at 2.79 Å) and 4 Mn (2 at 3.13 and 2 at 3.18 Å) [1 more Fe at 3.13 Å]", "Fe": "4 Ge (2 at 2.38, 1 at 2.42 and 1 at 2.51 Å), 2 Fe at 2.53 Å and 4 Mn (2 at 2.74 and 2 at 2.79 Å)", "Ge": "4 Fe (2 at 2.38, 1 at 2.42 and 1 at 2.51 Å) and 5 Mn (2 at 2.56, 2 at 2.58 and 1 at 2.59 Å)"}, "shortest_distances_of_other_pairs_Å": {"Ge–Ge": 3.18}, "lowest_mixture_of_other_formulas": [{"formula": "Mn4FeGe3", "space_group": "P-31m", "share_of_atoms": 0.667, "formation_energy_eV_per_atom": -0.181, "structure_is_from": "the Materials Project"}, {"formula": "Fe3Ge", "space_group": "Pm-3m", "share_of_atoms": 0.333, "formation_energy_eV_per_atom": -0.075, "structure_is_from": "the Materials Project"}], "energy_above_that_mixture_meV_per_atom": -11}, "notes_on_the_results": {"notes": ["Another structure of this formula, one from Alexandria in space group P-62m, lies 31 meV per atom above the crystal."]}, "run_times": {"relaxation_and_ground_state": ["The learned potential PET-OMat, first guess at the structure, which DFT may not use (12 atoms): 10 s on 4 vCPUs (AMD EPYC).", "r²SCAN single point (12 atoms, 60 k-points, spin-polarised): 14 s on 4 vCPUs (AMD EPYC).", "r²SCAN single point, 24 runs (spin-polarised): from 10 s (12 atoms, 300 k-points, light settings) to 24 s (12 atoms, 600 k-points) on 16 vCPUs (AMD EPYC), summing to 6.4 min.", "r²SCAN relaxation, 4 runs (spin-polarised): from 22 s (12 atoms, 240 k-points, 6 steps) to 72 s (24 atoms, 120 k-points, 12 steps) on 16 vCPUs (AMD EPYC), summing to 2.6 min.", "r²SCAN single point (12 atoms, 288 k-points, spin-polarised, light settings): 77 s on 16 vCPUs (AMD EPYC).", "r²SCAN single point with band energies (12 atoms, 600 k-points, bands at 254 k-points, spin-polarised): 36 s on 16 vCPUs (AMD EPYC).", "Together these used 2.9 vCPU-hours."]}}